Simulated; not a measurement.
{"formula": "Ti4Mo3Pt", "space_group": "Pmmm", "property": "electric field gradients and quadrupole couplings", "method": {"name": "r²SCAN", "program": "dft", "known_error": "These runs use's own PAW data, which differ from the ground state's."}, "notes": ["The gradients are for atoms at rest. Vzz is the tensor's principal value of largest size. A coupling is the size of eQVzz/h, for the isotope's tabulated quadrupole moment Q (Stone, IAEA, INDC(NDS)-0833, 2021). A site's number counts its element's sites in the structure's order.", "Spin–orbit coupling is left out, which can move the gradients at and beside Pt. In our tests it moved some heavy elements' by next to nothing, and Bi's in Bi₂Se₃ by over half.", "We haven't compared a gradient at Pt with measurement, so the known error doesn't cover it."], "structure": {"cell": {"a": 3.168, "b": 4.491, "c": 8.76}, "sites": [["Ti", "1a", 0, 0, 0], ["Ti", "1c", 0, 0, 0.5], ["Ti", "2r", 0, 0.5, 0.2474], ["Mo", "1f", 0.5, 0.5, 0], ["Mo", "2s", 0.5, 0, 0.252], ["Pt", "1h", 0.5, 0.5, 0.5]], "relaxed_in": "r²SCAN", "starting_structure": "a calculated one from the Alexandria database"}, "values": {"sites": {"Ti1": {"Vzz_1e21_V_per_m2": 0.39, "asymmetry": 0.35, "isotope": "49Ti", "quadrupole_coupling_size_MHz": 2.32, "highest_NQR_line_MHz": 0.491}, "Ti2": {"Vzz_1e21_V_per_m2": 1.55, "asymmetry": 0.56, "isotope": "49Ti", "quadrupole_coupling_size_MHz": 9.26, "highest_NQR_line_MHz": 1.92}, "Ti3": {"Vzz_1e21_V_per_m2": 0.64, "asymmetry": 0.65, "isotope": "49Ti", "quadrupole_coupling_size_MHz": 3.82, "highest_NQR_line_MHz": 0.781}, "Mo1": {"Vzz_1e21_V_per_m2": 2.24, "asymmetry": 0.36, "isotope": "95Mo", "quadrupole_coupling_size_MHz": 1.19, "highest_NQR_line_MHz": 0.35}, "Mo2": {"Vzz_1e21_V_per_m2": -3.59, "asymmetry": 0.68, "isotope": "95Mo", "quadrupole_coupling_size_MHz": 1.91, "highest_NQR_line_MHz": 0.533}, "Pt": {"Vzz_1e21_V_per_m2": 26.9, "asymmetry": 0.2, "Vzz_axis": "along a"}}}, "ground_state": {"method": "r²SCAN", "program": "dft", "energy_above_hull_meV_per_atom": 67, "magnetic_order": "none"}, "notes_on_the_results": {"notes": ["By Löwdin's projections in the DFT code, Pt's d orbitals hold 8.89 electrons, and dxy + dx²−y² − (dxz + dyz)/2 − dz² is −0.06, with z along the axis of Vzz. These counts move charge from anions to cations, so they compare only between sites with like neighbours, and to about 0.03 electron. A positive imbalance makes Vzz more positive, but uneven p orbitals, which aren't counted, often outweigh it.", "The gradient at Pt is what is left of large parts that cancel.", "At Ti1, Ti2, Ti3, Mo1 and Mo2, a coarser mesh of k-points may change the gradient by up to a quarter, or by 0.04 × 10²¹ V/m² where it is small."]}, "run_times": {"this_property": ["r²SCAN single point with electric field gradients (8 atoms, 3,192 k-points): 2.6 min on 4 vCPUs (Intel Xeon).", "r²SCAN single point with electric field gradients on a coarser k-mesh as a check (8 atoms, 1,400 k-points): 72 s on 4 vCPUs (Intel Xeon).", "r²SCAN single point (8 atoms, 704 k-points): 26 s on 4 vCPUs (AMD EPYC).", "Together these used 17 vCPU-minutes."]}}